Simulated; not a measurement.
{"formula": "SrYS2", "space_group": "P4/mmm", "property": "optical response and colour of a metal", "method": {"name": "r²SCAN", "program": "dft", "known_error": "In our tests on 21 metals, its reflectance near 633 nm missed the measured one by 4 percentage points in the median, but by 19 to 28 in copper, TiN and AuAl₂, and in an earlier test by 38 in VN."}, "notes": ["The spectrum is that of independent particles, without local fields or spin–orbit coupling. The free electrons' damping isn't calculated, but taken as 0.1 eV. The transitions between bands are smeared by 0.1 eV, and their lifetimes, which would smooth peaks and dips, are left out.", "A reflectance is a flat surface's at normal incidence, and the colour is that of its mirror reflection in daylight. They and ε are means over polarisations. The film is free-standing and has that mean ε, and the sunlight is AM1.5G. The sphere is far smaller than the wavelength, and a value for a range is a mean over photon energy. The dip is the lowest clear local minimum from 390 to 750 nm, and its place is only rough.", "The lowest plasmon is taken as the first energy at which ε₁ rises through zero with an ε₂ under 2, or under 5 if that zero is sharp. The strongest peak of energy loss can lie far higher."], "structure": {"cell": {"a": 4.067, "c": 5.751}, "sites": [["Sr", "1a", 0, 0, 0], ["Y", "1d", 0.5, 0.5, 0.5], ["S", "1b", 0, 0, 0.5], ["S", "1c", 0.5, 0.5, 0]], "relaxed_in": "r²SCAN", "starting_structure": "a calculated one from the Open Quantum Materials Database"}, "values": {"unscreened_plasma_energy_of_free_electrons_eV": 4.68, "least_unscreened_plasma_energy_over_polarisations_eV": 4.47, "polarisation_of_plasmon_and_onset": "none, as they are those of the mean ε", "lowest_plasmon_eV": 2.16, "interband_onset_eV": null, "width_of_clear_window_above_plasmon_eV": 1.77, "reflectance_percent": {"450 nm": 4, "550 nm": 11, "633 nm": 41, "650 nm": 46}, "permittivity_at_633_nm": {"ε1": -0.9, "ε2": 1.3}, "dip_in_reflectance": {"wavelength_nm": 490, "reflectance_percent": 2}, "interband_ε2": {"0.5 eV": 0.45, "0.75 eV": 0.22, "1 eV": 0.15, "1.25 eV": 0.14, "1.5 eV": 0.57, "2 eV": 1.0, "3 eV": 0.33, "5 eV": 4.8}, "plasmonic_quality_−ε1/ε2_at_633_nm": 0.68, "colour_CIELAB": {"L*": 46, "a*": 35, "b*": 38, "C*": 52}, "sunlight_absorbed_by_an_opaque_piece_percent": 47, "daylight_through_a_10_nm_film_percent": 90, "width_of_hyperbolic_range_eV": 0.0, "absorption_of_a_small_sphere_in_water_um2_per_um3": {"400 to 700 nm": 15, "700 to 1350 nm": 38}, "mean_interband_ε2_from_800_to_2500_nm": 0.25}, "ground_state": {"method": "r²SCAN", "program": "dft", "energy_above_hull_meV_per_atom": 92, "magnetic_order": "none"}, "notes_on_the_results": {"notes": ["The free electrons' plasma energy is 4.68 eV (4.8 across c and 4.5 along c). With the transitions between bands, the lowest plasmon lies at 2.16 eV, where the mean ε₁ rises through zero and ε₂, with the free electrons' part, is 1.2. By axis, the lowest plasmons are: 2.19 eV across c and 2.05 eV (a zero at 1.55 eV is too damped) along c.", "Up to 8 eV, the mean ε₂ of the transitions between bands has local peaks of 2.0 at 1.7 eV and 6.4 at 5.8 eV. It is already over 1 at 0.3 eV, the lowest energy that is looked at, so no onset is given. But it falls under 1 higher up. Counting only energies below 5 eV, it stays there longest from 2.07 eV, and that stretch ends at 3.93 eV. It stays under 1 from the plasmon up to 3.93 eV, which is a clear window of 1.77 eV.", "At 633 nm, by axis, ε is −1.1 + 1.0i across c and −0.41 + 1.9i along c. Depending on the polarisation, it reflects 48% across c and 25% along c, a contrast of 23 points.", "Between 0.5 and 5 eV, a small sphere of it in water absorbs with its most prominent peak at 1.63 eV, where its cross-section for each volume is 102 μm² per μm³ and ε is −3.5 + 1.2i for the polarisation that absorbs most. The sphere's plasmon needs ε₁ near −3.5 and a small ε₂.", "From 6.83 eV to 7.26 eV, ε₁ is negative for one polarisation and positive for another, and that is the widest of several such stretches. But to count as hyperbolic it has to be larger in size than ε₂ in both, and no such range is 0.05 eV wide. Within that stretch it comes nearest at 7.04 eV, where ε is 3.5 + 4.9i across c and −0.31 + 5.2i along c."]}, "run_times": {"this_property": ["r²SCAN single point with independent-particle optics (4 atoms, 640 k-points, 320-point k-mesh for the optics, 56 bands, k·p interpolation between the k-points): 38 s on 4 vCPUs (Intel Xeon)."]}}